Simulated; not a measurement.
{"formula": "NaTl3Mn2Cl8", "space_group": "P-3m1", "property": "altermagnetism and spin splitting", "method": {"name": "r²SCAN+U+rVV10 (U = 1.7 eV on Mn)", "program": "dft", "known_error": "Its classing of a given order agreed with a second analysis for all 137 antiferromagnets in our tests, so it is as sure as the calculated order and structure."}, "notes": ["The values leave out spin–orbit coupling.", "The remaining notes are on the crystal's structure and ground state.", "In our tests on five chlorides and bromides, the gap in r²SCAN with a U was up to 1.5 eV too narrow.", "With spin–orbit coupling a gap in r²SCAN+U+rVV10 is usually too narrow, so it needn't be nearer the real one than the gap without.", "r²SCAN+U+rVV10 can choose the wrong magnetic order, or give one to a crystal that really has none."], "caution": "The crystal's structure or ground state is in some doubt; see the notes after the results.", "structure": {"cell": {"a": 7.134, "c": 9.014}, "sites": [["Na", "1a", 0, 0, 0], ["Tl", "1b", 0, 0, 0.5], ["Tl", "2d", "1/3", "2/3", 0.1059], ["Mn", "2d", "1/3", "2/3", 0.6878], ["Cl", "2d", "1/3", "2/3", 0.432], ["Cl", "6i", 0.1628, 0.8372, 0.8048]], "relaxed_in": "r²SCAN+U+rVV10 (U = 1.7 eV on Mn)", "starting_structure": "a calculated one from the Alexandria database"}, "values": {"is_altermagnet": false, "largest_spin_moment_within_a_sphere_μB": 4.27}, "ground_state": {"method": "r²SCAN+U+rVV10", "program": "dft", "energy_above_hull_meV_per_atom": 84, "magnetic_order": "antiferromagnetic"}, "notes_on_the_results": {"notes": ["In the calculated order, spins are opposed in 2/3 of the Mn–Mn pairs at 5.33 Å and in 2/3 at 6.97 Å. The real crystal's pattern can be another.", "It isn't an altermagnet, since a translation takes one spin's atoms to the other's, which makes the two spins' bands the same at every k-point. None of the orders that were searched is one.", "The remaining notes are on the crystal's structure and ground state.", "The ground state's band edges weren't searched for again with spin–orbit coupling, so its gap with that may be too wide."]}}